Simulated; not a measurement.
{"formula": "SrTiPt2Al", "space_group": "I-4m2", "property": "orbital make-up of the electronic states", "method": {"name": "r²SCAN, with Löwdin's projections of the states", "program": "our DFT code", "known_error": "In our tests on 61 crystals, our DFT code and VASP agreed within 0.05 eV on a centre and 1 point on a share nine times in ten, but another choice of orbitals often changes a share by 10 to 60% of itself, and typically moves a centre by 0.1 eV, or by 0.3 for an early metal's d and 0.7 for a metal's p."}, "notes": ["Our DFT code projects the states on free atoms' orbitals, made orthogonal by Löwdin's method, and our own script averages over energy, so counts and shares are approximate.", "A shell's centre is the mean energy of the middle 80% of its filled states, over all its element's atoms, and its marks are the means around their 10% and 90% points. Its count includes its share of the bonds, so a formally empty shell has one too.", "Energies are from the Fermi level, and states are counted down to −12 eV, or −17 for Ti 3d and Al 3p. A shell may have gaps between its marks, so its centre is a mean and needn't be a level. Weight in a distant band can pull a mark far out, and the centre too.", "Densities of states are of both spins, and are converged to about 5%, except beside narrow peaks and in dips. Those at the Fermi level are averaged over about 0.1 eV, so beside a steep edge they take in its tail.", "The rest of the states lies in shells that aren't named, such as most elements' outer s, or in no orbital, as between the atoms. Most metals' empty p shells aren't projected on, so their neighbours' counts and shares take in part of that weight.", "The empty d shell of Sr is projected on for the shares, and not for the counts.", "The d shell of Sr is wide enough to take in part of the neighbours' states, so its weight at the Fermi level can be too high.", "These states are calculated without spin–orbit coupling, which would split Pt 5d."], "values": {"filled_shells": {"Ti 3d": {"electrons_per_atom": 2.8, "centre_eV": -2.38, "lower_mark_eV": -4.8, "upper_mark_eV": -0.2}, "Pt 5d": {"electrons_per_atom": 9.0, "centre_eV": -3.99, "lower_mark_eV": -5.0, "upper_mark_eV": -2.9}, "Al 3p": {"electrons_per_atom": 2.4, "centre_eV": -3.36, "lower_mark_eV": -5.7, "upper_mark_eV": -0.3}}, "states_at_the_fermi_level_per_eV_per_atom": 1.0, "mean_states_per_eV_per_atom_in_ranges_from_the_fermi_level": {"−1.5 to 0 eV": 0.49, "−0.3 to 0 eV": 0.78, "0 to 0.3 eV": 1.09, "0 to 1.5 eV": 0.79}, "shares_at_the_fermi_level_percent": {"Ti 3d": 42, "Al 3p": 17, "Sr 4d": 16, "Pt 5d": 13, "the rest": 13}, "states_at_the_fermi_level_per_eV_per_atom_of_its_element": {"Sr 4d": 0.79, "Ti 3d": 2.08, "Pt 5d": 0.32, "Al 3p": 0.86}}, "structure": {"cell": {"a": 4.2, "c": 11.476}, "sites": [["Sr", "2a", 0, 0, 0], ["Ti", "2c", 0, 0.5, 0.25], ["Pt", "4e", 0, 0, 0.3794], ["Al", "2d", 0, 0.5, 0.75]], "relaxed_in": "r²SCAN", "starting_structure": "a calculated one from the Alexandria database"}, "ground_state": {"method": "r²SCAN", "program": "our DFT code", "energy_above_hull_meV_per_atom": 29, "magnetic_order": "none"}, "notes_on_the_results": {"notes": ["Within 1.5 eV of the Fermi level the density of states, per eV and atom and averaged over about 0.1 eV, is highest (1.53) at the upper end of that range. Within 1.5 eV of the Fermi level it is lowest (0.20) at −1.05 eV."]}, "run_times": {"this_property": ["Our DFT code, r²SCAN single point with density of states, 2 runs (5 atoms, 9×9×9 k-mesh, 17×17×17 k-mesh for the density of states): 61 to 82 s each on 4 vCPUs.", "Of these, the runs added for the analysis of the shells (methods run: r²SCAN) used 4.1 vCPU-minutes.", "Of these, the runs added for the analysis of the Fermi level (methods run: r²SCAN) used 5.5 vCPU-minutes.", "A calculation may also rest on runs that weren't added for it."]}}